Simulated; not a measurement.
{"material": "amorphous Hf₅₀Al₂₈Si₂₂ oxide", "nominal_atomic_percent": {"Al": 9.79, "Hf": 17.48, "O": 65.03, "Si": 7.69}, "how_its_cells_were_made": "The learned potential PET-MAD-S 1.6 cooled 6 melts of about 102 atoms (starting temperature 4100 to 4400 K) at 90 to 97 K/ps, with its pressure corrected to DFT's, to 45% of their starting temperature, and then to 300 K in a few ps. VASP, in r²SCAN+rVV10 without spin, then relaxed each glass's atoms and volume at 0 K. Springs kept the hot anions from pairing. So fast a quench leaves more disorder than a real glass has, and the composition may really crystallise or unmix.", "cell": "Number 4 of 6. One cell's values scatter about the glass's.", "atoms_in_the_cell": {"Al": 10, "Hf": 18, "O": 67, "Si": 8}, "structure": {"method": "A learned potential's quench, last relaxed in r²SCAN+rVV10 by our DFT code.", "cubic_cell_side_angstrom": 10.692, "positions_angstrom": {"Al": [[2.06, 2.04, 7.85], [2.23, 6.79, 10.39], [0.03, 0.48, 9.62], [7.68, 9.36, 3.35], [2.76, 1.8, 10.55], [7.23, 4.76, 8.59], [7.43, 3.64, 2.8], [2.99, 4.75, 8.8], [8.12, 0.66, 1.42], [7.56, 6.17, 3.7]], "Hf": [[6.09, 1.27, 4.06], [9.53, 8.45, 0.27], [2.13, 6.67, 3.2], [10.49, 5.68, 5.46], [3.46, 9.96, 9.03], [2.06, 8.16, 6.28], [9.75, 2.87, 0.27], [1.49, 3.16, 2.23], [7.05, 7.84, 8.1], [6.37, 2.74, 0.04], [1.91, 9.3, 1.12], [4.87, 8.35, 3.33], [6.24, 9.31, 0.35], [10.61, 1.78, 4.75], [9.72, 2.99, 7.35], [5.43, 1.62, 7.78], [4.5, 4.26, 2.64], [4.09, 5.7, 5.89]], "O": [[0.51, 10.59, 4.69], [2.58, 4.89, 2.34], [3.35, 7.05, 7.18], [0.34, 7.18, 7.01], [7.59, 3.04, 4.45], [3.4, 2.75, 1.38], [2.07, 5.96, 5.19], [6.66, 0.72, 0.32], [10.12, 7.07, 9.59], [2.5, 3.15, 9.22], [1.87, 2.39, 4.22], [6.31, 5.0, 3.22], [8.05, 6.22, 7.9], [9.72, 10.54, 8.36], [9.47, 7.01, 1.6], [2.75, 8.4, 10.1], [8.03, 2.61, 1.43], [8.58, 4.98, 2.61], [0.92, 8.04, 4.42], [9.47, 0.86, 0.31], [7.79, 8.5, 9.93], [10.35, 4.91, 7.65], [6.05, 5.03, 5.84], [3.35, 1.92, 6.62], [1.07, 2.12, 0.59], [3.86, 8.82, 5.14], [5.91, 2.29, 5.91], [6.1, 6.07, 9.31], [4.18, 6.36, 3.67], [10.1, 3.73, 5.4], [4.89, 10.4, 7.13], [8.07, 3.8, 9.94], [10.39, 2.39, 2.87], [3.67, 5.73, 10.2], [4.31, 1.25, 9.4], [5.75, 7.82, 6.51], [3.04, 0.05, 0.45], [1.56, 5.85, 9.04], [7.85, 9.37, 7.05], [1.78, 0.79, 9.09], [3.99, 3.7, 4.57], [8.11, 9.47, 1.51], [7.78, 3.7, 7.12], [5.55, 9.79, 2.2], [9.14, 9.01, 4.18], [0.26, 9.47, 2.29], [2.3, 9.59, 7.48], [5.31, 9.06, 9.31], [6.86, 7.73, 3.38], [6.13, 9.88, 4.76], [9.01, 1.22, 6.23], [5.56, 4.59, 0.74], [4.13, 1.07, 4.24], [3.01, 8.48, 2.63], [3.7, 4.45, 7.29], [1.45, 7.09, 1.21], [8.73, 6.2, 4.97], [5.85, 2.6, 2.51], [0.27, 5.62, 3.39], [10.31, 2.35, 9.13], [5.87, 3.36, 8.88], [7.75, 0.52, 3.18], [0.76, 2.14, 6.73], [5.38, 7.34, 0.91], [0.39, 9.6, 10.44], [7.27, 1.0, 8.11], [0.02, 4.52, 1.1]], "Si": [[5.21, 9.27, 6.02], [5.25, 6.02, 10.66], [6.86, 3.66, 5.78], [3.32, 2.25, 5.0], [10.67, 9.29, 3.89], [9.98, 5.59, 2.09], [8.48, 0.12, 7.41], [0.09, 6.31, 8.37]]}}, "density": {"method": "The volume that VASP's r²SCAN+rVV10 gave after the learned potential's quench.", "known_error": "It was 4% from the measured density (root mean square) in 45 oxide glasses and dense films.", "g_per_cm3": 6.49}, "thermal_conductivity": {"method": "Calculated by the harmonic theory of Allen and Feldman, in r²SCAN+rVV10 without spin, by our plane-wave PAW DFT code. That relaxed the cell's atoms again at its volume, to 0.003 eV/Å, and found its force constants by perturbation theory, at 500 eV and Γ. They were interpolated to 4×4×4 wavevectors, with the long-ranged forces of the Born charges. A mode's diffusivity sums its couplings to the others by the heat flux, and we gave that sum's delta function a Gaussian's standard deviation of 1.3 meV, which is four spacings of the lower half of the modes. The modes have Bose–Einstein statistics, and the structure is frozen at every temperature. Anharmonicity, the long free paths of sound waves, any electrons' heat and a film's interfaces are left out.", "known_error": "It usually reads low, and it failed its check on films. For about 55 bulk oxide glasses at room temperature, it gave a median 0.8 of the measured value, and 0.65 to 1.1 for eight in ten. About a quarter of those were measured as diffusivities, which we multiplied by our own heat capacities. For 19 oxide and nitride films the median was 0.8 too, but that range was 0.5 to 1.6, and it predicted the changes between one laboratory's films no better than assuming none. In–Zn and In–Ga–Zn oxides read 0.45 to 0.75, and no oxide of Hf or Zr could be checked. Other temperatures are nearly unchecked, and the cold values can be much lower still, as Si₃N₄'s was at 100 K.", "cautions": ["Some of these results are doubtful; see the notes after them."], "at_300_k_w_per_m_k": 0.774, "along_x_y_and_z_at_300_k_w_per_m_k": [0.821, 0.74, 0.76], "by_temperature_w_per_m_k": {"100 K": 0.365, "150 K": 0.51, "200 K": 0.624, "250 K": 0.71, "300 K": 0.774, "400 K": 0.858, "500 K": 0.908, "600 K": 0.939}, "notes_on_the_results": {"cautions": ["In this cell, some interpolated modes away from Γ are imaginary, and are left out."]}}, "dielectric_response": {"method": "Perturbation theory in r²SCAN+rVV10 by our DFT code, on a shifted 2×2×2 mesh, with the ions' part from the harmonic modes at Γ. One soft mode can dominate that part in a cell.", "known_error": "These weren't themselves checked against measurements. In 356 oxide cells both constants were a median 2% above those of a method in VASP, whose static constant erred by about 25% against measured oxides. That one was 1.6 to 1.8 times too high for five of nine films with much La or Zr, and only 0.4 to 0.6 of the four highest measured constants, those of Nb₂O₅, SrTa₂O₆, LaLuO₃ and a bismuth borate.", "electronic_dielectric_constant": 3.54, "static_dielectric_constant": 13.9, "mean_born_charges_e": {"Al": 3.02, "Hf": 4.73, "O": -2.14, "Si": 3.51}}, "run_times": ["r²SCAN+rVV10 relaxation, perturbation theory with a field and Allen–Feldman sums in our DFT code (103 atoms): 671 s on 16 vCPUs (AMD EPYC)."]}